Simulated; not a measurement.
{"material": "amorphous Ti₀.₈B₀.₂O₁.₆₃N₀.₁₈ on SiGe", "family": "amorphous insulators on silicon, germanium and other cubic channels", "design": {"channel": "SiGe", "host": "Ti", "guest": "B", "share": 0.2, "nitrogen": 0.1}, "what": "one periodic stack of amorphous Ti₀.₈B₀.₂O₁.₆₃N₀.₁₈ and SiGe(001), with two interfaces", "formula": "Ti36B9Ge44N9O88Si44", "method": "A stack is periodic, with two abrupt interfaces on SiGe(001), and has no native oxide, interlayer, hydrogen or fixed charge. The insulator has just enough extra anions to take the electrons of the faces' cut bonds. The channel is an unstrained, ordered cell of eight atoms, and not a random alloy. The insulator was melted and quenched between the faces by the learned potential PET-MAD, with every mass set to 25 u, under restraints that keep the channel whole, its back bonds free of anions, the anions apart and the film unpolarised. Then r²SCAN relaxed it for up to about eight steps at one k-point, with the channel's inner planes held, and lined up the two sides by the potentials at their atoms. The insulator's edges are medians over 6 cells of the glass alone, which PET-MAD quenched and r²SCAN relaxed. They are from PBE0 with 1/ε∞ of exact exchange, in one snapshot of PET-MAD's zero-point and 300 K vibrations. The channel's edges are HSE06's at r²SCAN's lattice, with the valence edge raised as spin–orbit coupling raises r²SCAN's. The code is our DFT code, but for the channel's lattice and spin–orbit shift and the glass's ε∞, which are VASP's.", "check_against_measurements": {"summary": "This method failed its check, against internal photoemission from one group on 12 channels and photoemission from seven groups on silicon. Between channels, a change in the insulator's conduction edge over the channel's valence edge was 0.68 eV off (root mean square), where 0.5 was allowed and predicting no change gives 0.70. A change of insulator was 0.69 eV off for electrons, against 0.64, and 0.87 for holes, against 0.92. Without silica, both were about twice as far off as predicting no change. Against internal photoemission, the conduction edges of insulators other than silica lay 0.5 eV too low on silicon, on average, and 0.5 eV too high on germanium. Barriers for holes were 0.7 eV too high on average, and Al₂O₃'s and HfO₂'s on silicon 0.9 to 2.3 eV too high. Nine of the alloy channels weren't compared, SiGe among them. The channel's gap, which the barrier for electrons subtracts, is unchecked, as are the density, the permittivity and the bonds.", "properties": {}}, "caveats": ["The potential feels no long-range field, and it sets where the ions near the interface end up, and so the interface's dipole. Melting eight pairs again in r²SCAN moved their mean barriers by up to 0.7 eV, and the standard errors leave that out.", "A stack has a gap if r²SCAN gives it over 0.3 eV at its one k-point. The others are averaged in, and the mean is unsound if they are the majority.", "By our own rule, a cell is partly crystallised if its cations' strongest Bragg peak is over half a perfect crystal's. Glassy ones have 0.15 to 0.4 of it, and some lie between.", "The hybrid's gaps of these glasses can miss those of real films by about 2 eV either way. Silica's is 9.9 eV against a measured 8.9 (Afanas'ev and Stesmans, 2000)."], "this_stack": {"electron_barrier_ev": null, "hole_barrier_ev": null, "r2scan_gap_at_one_k_point_ev": 0.267}, "mean_of_all_stacks": {"electron_barrier_ev": null, "hole_barrier_ev": null, "percent_with_a_gap": 40.0}, "partly_crystallised": false, "strongest_bragg_peak_of_the_cations": 0.194, "mean_atom_of_the_channel_faces": {"bonds_to_insulator_anions": 2.125, "bonds_to_insulator_cations": 0.062, "bonds_along_the_face": 0.0, "share_with_under_four_bonds": 0.0}, "largest_force_left_ev_angstrom": 0.091, "quench_ps": 14.1, "structure_from_learned_potential": {"lattice_angstrom": [[11.106, 0.0, 0.0], [0.0, 11.106, 0.0], [0.0, 0.0, 30.95]], "sites_fractional": [["Si", 0.0078, 0.0245, 0.4478], ["Ge", 0.2306, 0.2238, 0.4437], ["Si", 0.9836, 0.4821, 0.4438], ["Ge", 0.227, 0.7455, 0.445], ["Si", 0.5329, 0.0647, 0.4733], ["Ge", 0.7469, 0.2863, 0.4547], ["Si", 0.5117, 0.5225, 0.4474], ["Ge", 0.7072, 0.7388, 0.4462], ["Si", 0.1224, 0.3753, 0.4012], ["Ge", 0.396, 0.1101, 0.4082], ["Si", 0.1089, 0.8821, 0.4026], ["Ge", 0.3762, 0.6313, 0.4033], ["Si", 0.6152, 0.3852, 0.4031], ["Ge", 0.8633, 0.1328, 0.4065], ["Si", 0.5974, 0.8883, 0.4055], ["Ge", 0.8712, 0.6312, 0.4055], ["Si", 0.9973, 0.2474, 0.3592], ["Ge", 0.2508, 0.999, 0.3606], ["Si", 0.9986, 0.7496, 0.3589], ["Ge", 0.2497, 0.5021, 0.3592], ["Si", 0.5024, 0.2482, 0.3605], ["Ge", 0.7419, 0.9974, 0.3614], ["Si", 0.5019, 0.7533, 0.3585], ["Ge", 0.748, 0.5023, 0.3588], ["Si", 0.1223, 0.125, 0.314], ["Ge", 0.3778, 0.375, 0.314], ["Si", 0.1223, 0.625, 0.314], ["Ge", 0.3778, 0.875, 0.314], ["Si", 0.6223, 0.125, 0.314], ["Ge", 0.8778, 0.375, 0.314], ["Si", 0.6223, 0.625, 0.314], ["Ge", 0.8778, 0.875, 0.314], ["Si", 0.0027, 0.0, 0.2691], ["Ge", 0.2472, 0.25, 0.2691], ["Si", 0.0027, 0.5, 0.2691], ["Ge", 0.2472, 0.75, 0.2691], ["Si", 0.5027, 0.0, 0.2691], ["Ge", 0.7472, 0.25, 0.2691], ["Si", 0.5027, 0.5, 0.2691], ["Ge", 0.7472, 0.75, 0.2691], ["Si", 0.1223, 0.375, 0.2243], ["Ge", 0.3778, 0.125, 0.2243], ["Si", 0.1223, 0.875, 0.2243], ["Ge", 0.3778, 0.625, 0.2243], ["Si", 0.6223, 0.375, 0.2243], ["Ge", 0.8778, 0.125, 0.2243], ["Si", 0.6223, 0.875, 0.2243], ["Ge", 0.8778, 0.625, 0.2243], ["Si", 0.0027, 0.25, 0.1794], ["Ge", 0.2472, 0.0, 0.1794], ["Si", 0.0027, 0.75, 0.1794], ["Ge", 0.2472, 0.5, 0.1794], ["Si", 0.5027, 0.25, 0.1794], ["Ge", 0.7472, 0.0, 0.1794], ["Si", 0.5027, 0.75, 0.1794], ["Ge", 0.7472, 0.5, 0.1794], ["Si", 0.1223, 0.125, 0.1346], ["Ge", 0.3778, 0.375, 0.1346], ["Si", 0.1223, 0.625, 0.1346], ["Ge", 0.3778, 0.875, 0.1346], ["Si", 0.6223, 0.125, 0.1346], ["Ge", 0.8778, 0.375, 0.1346], ["Si", 0.6223, 0.625, 0.1346], ["Ge", 0.8778, 0.875, 0.1346], ["Si", 0.0079, 0.9968, 0.088], ["Ge", 0.246, 0.2458, 0.0892], ["Si", 0.0056, 0.4962, 0.0879], ["Ge", 0.2471, 0.7452, 0.0889], ["Si", 0.5087, 0.9992, 0.0903], ["Ge", 0.7534, 0.2406, 0.0874], ["Si", 0.5068, 0.4993, 0.0903], ["Ge", 0.7499, 0.7435, 0.0893], ["Si", 0.1165, 0.3611, 0.0423], ["Ge", 0.3872, 0.1263, 0.0464], ["Si", 0.1186, 0.8601, 0.0414], ["Ge", 0.3866, 0.6257, 0.0463], ["Si", 0.6182, 0.3677, 0.0456], ["Ge", 0.902, 0.1314, 0.0409], ["Si", 0.6311, 0.8758, 0.0461], ["Ge", 0.8785, 0.6193, 0.0426], ["Si", 0.9856, 0.2878, 0.9807], ["Ge", 0.2794, 0.973, 0.0062], ["Si", 0.9767, 0.7534, 0.9935], ["Ge", 0.2746, 0.4749, 0.0054], ["Si", 0.481, 0.2691, 0.999], ["Ge", 0.7853, 0.9762, 0.0016], ["Si", 0.4985, 0.7648, 0.0028], ["Ge", 0.7577, 0.4711, 0.9987], ["B", 0.9224, 0.1528, 0.9084], ["O", 0.3937, 0.2332, 0.5736], ["O", 0.6254, 0.763, 0.8889], ["O", 0.7644, 0.3505, 0.8303], ["O", 0.1373, 0.5836, 0.5491], ["Ti", 0.2646, 0.8147, 0.6263], ["N", 0.4183, 0.7949, 0.671], ["O", 0.7488, 0.8004, 0.4977], ["N", 0.5022, 0.9865, 0.9019], ["O", 0.6784, 0.0414, 0.4793], ["O", 0.2361, 0.5507, 0.9559], ["Ti", 0.2042, 0.8012, 0.8608], ["Ti", 0.2155, 0.247, 0.6846], ["O", 0.5318, 0.0495, 0.7219], ["O", 0.7442, 0.977, 0.5691], ["O", 0.0462, 0.1056, 0.5959], ["O", 0.0497, 0.4661, 0.6319], ["O", 0.2772, 0.766, 0.9167], ["Ti", 0.0848, 0.9954, 0.6368], ["O", 0.1319, 0.633, 0.4707], ["Ti", 0.6146, 0.104, 0.918], ["O", 0.9281, 0.4833, 0.8924], ["O", 0.0989, 0.3315, 0.5547], ["O", 0.7572, 0.0494, 0.6634], ["O", 0.713, 0.4945, 0.9422], ["O", 0.2732, 0.8261, 0.4902], ["O", 0.8793, 0.7847, 0.7952], ["Ti", 0.4757, 0.1552, 0.8273], ["O", 0.1149, 0.118, 0.4637], ["O", 0.704, 0.4565, 0.6268], ["B", 0.3318, 0.3137, 0.5971], ["Ti", 0.8186, 0.9477, 0.702], ["O", 0.9383, 0.962, 0.4885], ["O", 0.6699, 0.2147, 0.5939], ["Ti", 0.5202, 0.9045, 0.7623], ["N", 0.292, 0.592, 0.7387], ["O", 0.2952, 0.4617, 0.8143], ["O", 0.7219, 0.031, 0.9532], ["O", 0.5377, 0.4278, 0.5615], ["O", 0.9818, 0.1743, 0.9463], ["O", 0.4015, 0.866, 0.9825], ["Ti", 0.0404, 0.7908, 0.7751], ["O", 0.5714, 0.6859, 0.968], ["N", 0.1258, 0.8658, 0.727], ["O", 0.8682, 0.4005, 0.5786], ["Ti", 0.1554, 0.4548, 0.5877], ["B", 0.4523, 0.4954, 0.584], ["O", 0.3536, 0.8288, 0.5772], ["Ti", 0.9134, 0.3456, 0.5237], ["O", 0.6758, 0.8857, 0.7331], ["O", 0.9587, 0.9113, 0.6669], ["O", 0.6491, 0.3698, 0.7506], ["Ti", 0.7891, 0.415, 0.8896], ["O", 0.2438, 0.2882, 0.6276], ["Ti", 0.42, 0.9881, 0.6749], ["O", 0.6379, 0.1592, 0.789], ["O", 0.3334, 0.1442, 0.6965], ["Ti", 0.2039, 0.023, 0.7262], ["O", 0.5157, 0.2061, 0.4892], ["O", 0.1665, 0.7463, 0.8052], ["Ti", 0.3145, 0.6021, 0.9039], ["N", 0.1735, 0.5332, 0.8757], ["Ti", 0.7469, 0.7534, 0.7677], ["O", 0.132, 0.3463, 0.829], ["Ti", 0.1009, 0.1616, 0.5448], ["O", 0.4799, 0.6006, 0.6042], ["O", 0.006, 0.9726, 0.813], ["Ti", 0.6642, 0.4149, 0.6902], ["O", 0.4879, 0.9864, 0.8135], ["O", 0.5183, 0.5258, 0.8007], ["O", 0.0016, 0.4996, 0.4983], ["O", 0.103, 0.1212, 0.6868], ["O", 0.8377, 0.4144, 0.6881], ["B", 0.194, 0.4494, 0.8404], ["O", 0.8244, 0.2246, 0.895], ["Ti", 0.3816, 0.6078, 0.796], ["Ti", 0.7469, 0.1832, 0.8342], ["O", 0.8922, 0.6486, 0.647], ["O", 0.4654, 0.9798, 0.5073], ["O", 0.2579, 0.0258, 0.9519], ["Ti", 0.0681, 0.5256, 0.9248], ["O", 0.11, 0.8522, 0.608], ["O", 0.3493, 0.9348, 0.7361], ["Ti", 0.556, 0.2129, 0.7386], ["O", 0.8523, 0.3479, 0.9822], ["N", 0.7455, 0.3287, 0.5134], ["Ti", 0.8806, 0.4765, 0.6377], ["N", 0.3331, 0.4419, 0.5854], ["Ti", 0.038, 0.7521, 0.6861], ["O", 0.0527, 0.8638, 0.8751], ["Ti", 0.6709, 0.0616, 0.613], ["O", 0.9045, 0.0083, 0.747], ["Ti", 0.325, 0.9248, 0.5314], ["O", 0.4363, 0.7526, 0.7622], ["O", 0.3279, 0.199, 0.8425], ["O", 0.8813, 0.8573, 0.98], ["O", 0.1916, 0.7033, 0.6685], ["Ti", 0.784, 0.9519, 0.5125], ["O", 0.4653, 0.5425, 0.9065], ["O", 0.0215, 0.6682, 0.735], ["B", 0.2547, 0.4792, 0.7331], ["O", 0.7409, 0.59, 0.7682], ["B", 0.0057, 0.9673, 0.8594], ["O", 0.6252, 0.8114, 0.8042], ["O", 0.6906, 0.5322, 0.8635], ["O", 0.8317, 0.7655, 0.7044], ["O", 0.5796, 0.2777, 0.6827], ["B", 0.9307, 0.0456, 0.7881], ["N", 0.2251, 0.3627, 0.7306], ["O", 0.5856, 0.2142, 0.8678], ["O", 0.7117, 0.0189, 0.8622], ["O", 0.0683, 0.3838, 0.9529], ["O", 0.2719, 0.2703, 0.4972], ["O", 0.3805, 0.3665, 0.9841], ["Ti", 0.4209, 0.3115, 0.5191], ["O", 0.1876, 0.1298, 0.771], ["O", 0.4287, 0.2443, 0.7748], ["N", 0.2559, 0.9667, 0.6538], ["Ti", 0.3497, 0.9288, 0.919], ["O", 0.6129, 0.6169, 0.465], ["O", 0.6907, 0.7343, 0.6468], ["O", 0.0186, 0.6671, 0.954], ["B", 0.0971, 0.5794, 0.5084], ["Ti", 0.5368, 0.6717, 0.6533], ["O", 0.2173, 0.0437, 0.5399], ["O", 0.5644, 0.5521, 0.6905], ["O", 0.9608, 0.0592, 0.883], ["Ti", 0.6715, 0.4755, 0.7998], ["Ti", 0.6019, 0.9002, 0.8581], ["O", 0.4407, 0.4483, 0.4838], ["Ti", 0.303, 0.7618, 0.719], ["O", 0.2822, 0.9378, 0.8635], ["O", 0.543, 0.2052, 0.9579], ["Ti", 0.609, 0.6146, 0.9133], ["O", 0.8824, 0.1459, 0.8045], ["O", 0.5202, 0.0155, 0.6294], ["O", 0.8971, 0.3643, 0.4536], ["Ti", 0.2483, 0.2701, 0.7949], ["B", 0.7989, 0.7132, 0.6651], ["O", 0.9507, 0.1867, 0.521], ["Ti", 0.6935, 0.3629, 0.5736], ["O", 0.3501, 0.6849, 0.8474]]}, "structure_after_r2scan": {"lattice_angstrom": [[11.106, 0.0, 0.0], [0.0, 11.106, 0.0], [0.0, 0.0, 30.95]], "sites_fractional": [["Si", 0.0072, 0.0298, 0.4465], ["Ge", 0.2307, 0.2314, 0.4443], ["Si", 0.9832, 0.49, 0.4424], ["Ge", 0.2359, 0.754, 0.4416], ["Si", 0.5263, 0.094, 0.4776], ["Ge", 0.756, 0.2856, 0.454], ["Si", 0.5076, 0.5277, 0.4476], ["Ge", 0.6972, 0.7453, 0.445], ["Si", 0.1224, 0.3798, 0.4009], ["Ge", 0.4019, 0.1181, 0.4117], ["Si", 0.1101, 0.8858, 0.4024], ["Ge", 0.3769, 0.6331, 0.401], ["Si", 0.6156, 0.3862, 0.4055], ["Ge", 0.8647, 0.1358, 0.4047], ["Si", 0.5885, 0.8911, 0.4027], ["Ge", 0.8677, 0.6397, 0.4067], ["Si", 0.9989, 0.2502, 0.3585], ["Ge", 0.255, 0.0029, 0.3616], ["Si", 0.9991, 0.7513, 0.3589], ["Ge", 0.2502, 0.5023, 0.3579], ["Si", 0.5049, 0.2507, 0.3608], ["Ge", 0.7411, 0.9959, 0.3605], ["Si", 0.5036, 0.752, 0.3563], ["Ge", 0.7486, 0.5033, 0.3598], ["Si", 0.1223, 0.125, 0.314], ["Ge", 0.3778, 0.375, 0.314], ["Si", 0.1223, 0.625, 0.314], ["Ge", 0.3778, 0.875, 0.314], ["Si", 0.6223, 0.125, 0.314], ["Ge", 0.8778, 0.375, 0.314], ["Si", 0.6223, 0.625, 0.314], ["Ge", 0.8778, 0.875, 0.314], ["Si", 0.0027, 0.0, 0.2691], ["Ge", 0.2472, 0.25, 0.2691], ["Si", 0.0027, 0.5, 0.2691], ["Ge", 0.2472, 0.75, 0.2691], ["Si", 0.5027, 0.0, 0.2691], ["Ge", 0.7472, 0.25, 0.2691], ["Si", 0.5027, 0.5, 0.2691], ["Ge", 0.7472, 0.75, 0.2691], ["Si", 0.1223, 0.375, 0.2243], ["Ge", 0.3778, 0.125, 0.2243], ["Si", 0.1223, 0.875, 0.2243], ["Ge", 0.3778, 0.625, 0.2243], ["Si", 0.6223, 0.375, 0.2243], ["Ge", 0.8778, 0.125, 0.2243], ["Si", 0.6223, 0.875, 0.2243], ["Ge", 0.8778, 0.625, 0.2243], ["Si", 0.0027, 0.25, 0.1794], ["Ge", 0.2472, 0.0, 0.1794], ["Si", 0.0027, 0.75, 0.1794], ["Ge", 0.2472, 0.5, 0.1794], ["Si", 0.5027, 0.25, 0.1794], ["Ge", 0.7472, 0.0, 0.1794], ["Si", 0.5027, 0.75, 0.1794], ["Ge", 0.7472, 0.5, 0.1794], ["Si", 0.1223, 0.125, 0.1346], ["Ge", 0.3778, 0.375, 0.1346], ["Si", 0.1223, 0.625, 0.1346], ["Ge", 0.3778, 0.875, 0.1346], ["Si", 0.6223, 0.125, 0.1346], ["Ge", 0.8778, 0.375, 0.1346], ["Si", 0.6223, 0.625, 0.1346], ["Ge", 0.8778, 0.875, 0.1346], ["Si", 0.0051, 1.0, 0.0881], ["Ge", 0.2442, 0.2485, 0.0894], ["Si", 0.0041, 0.4982, 0.0882], ["Ge", 0.2462, 0.7471, 0.0894], ["Si", 0.5073, 0.0008, 0.0906], ["Ge", 0.7526, 0.2425, 0.0877], ["Si", 0.5048, 0.5012, 0.0907], ["Ge", 0.7477, 0.7463, 0.0896], ["Si", 0.1187, 0.3684, 0.0419], ["Ge", 0.3857, 0.1289, 0.0467], ["Si", 0.118, 0.8643, 0.042], ["Ge", 0.3869, 0.6304, 0.0463], ["Si", 0.6173, 0.371, 0.0459], ["Ge", 0.9006, 0.1357, 0.0403], ["Si", 0.6301, 0.8798, 0.0458], ["Ge", 0.877, 0.6232, 0.0429], ["Si", 0.9852, 0.2963, 0.9842], ["Ge", 0.2767, 0.9776, 0.0069], ["Si", 0.9757, 0.7603, 0.9956], ["Ge", 0.2765, 0.4811, 0.0054], ["Si", 0.4792, 0.273, 0.0002], ["Ge", 0.7841, 0.9812, 0.0027], ["Si", 0.496, 0.7712, 0.0033], ["Ge", 0.7563, 0.4763, 0.9999], ["B", 0.9248, 0.1692, 0.9096], ["O", 0.3834, 0.2467, 0.5771], ["O", 0.6379, 0.774, 0.8887], ["O", 0.7694, 0.3637, 0.8303], ["O", 0.1368, 0.6039, 0.5478], ["Ti", 0.2808, 0.838, 0.6264], ["N", 0.4291, 0.8208, 0.67], ["O", 0.7357, 0.8185, 0.4956], ["N", 0.5081, 0.9911, 0.9043], ["O", 0.6724, 0.0673, 0.4767], ["O", 0.2414, 0.558, 0.9549], ["Ti", 0.2042, 0.8185, 0.8595], ["Ti", 0.2182, 0.2728, 0.6856], ["O", 0.5376, 0.0792, 0.7207], ["O", 0.7507, 0.998, 0.5668], ["O", 0.0799, 0.1249, 0.5945], ["O", 0.0489, 0.497, 0.6307], ["O", 0.2748, 0.7785, 0.9157], ["Ti", 0.0995, 0.022, 0.6374], ["O", 0.1401, 0.6468, 0.4696], ["Ti", 0.6186, 0.113, 0.9194], ["O", 0.931, 0.4994, 0.8919], ["O", 0.1009, 0.3519, 0.5568], ["O", 0.7672, 0.0689, 0.6635], ["O", 0.7149, 0.5043, 0.9426], ["O", 0.3038, 0.8306, 0.4847], ["O", 0.8818, 0.8114, 0.7931], ["Ti", 0.4822, 0.1792, 0.8261], ["O", 0.1161, 0.1217, 0.4626], ["O", 0.7063, 0.4801, 0.6259], ["B", 0.3303, 0.3367, 0.5982], ["Ti", 0.8263, 0.9672, 0.7024], ["O", 0.9313, 0.9754, 0.4875], ["O", 0.6809, 0.2351, 0.5968], ["Ti", 0.5265, 0.9316, 0.7631], ["N", 0.2952, 0.6158, 0.7396], ["O", 0.2976, 0.4804, 0.8134], ["O", 0.7291, 0.0423, 0.9532], ["O", 0.5407, 0.4407, 0.5607], ["O", 0.9846, 0.1884, 0.9471], ["O", 0.3971, 0.8705, 0.9832], ["Ti", 0.0404, 0.8263, 0.7692], ["O", 0.5654, 0.6959, 0.9664], ["N", 0.1475, 0.888, 0.7216], ["O", 0.8697, 0.4243, 0.5764], ["Ti", 0.1551, 0.4777, 0.5867], ["B", 0.4551, 0.5107, 0.5819], ["O", 0.3555, 0.8339, 0.5754], ["Ti", 0.9215, 0.3577, 0.5231], ["O", 0.6876, 0.928, 0.7397], ["O", 0.9623, 0.9276, 0.6677], ["O", 0.6586, 0.3931, 0.7495], ["Ti", 0.7942, 0.4282, 0.8903], ["O", 0.2464, 0.3306, 0.6313], ["Ti", 0.4328, 0.015, 0.6733], ["O", 0.6398, 0.1842, 0.7892], ["O", 0.3381, 0.1715, 0.6965], ["Ti", 0.2178, 0.0485, 0.7254], ["O", 0.51, 0.232, 0.4959], ["O", 0.1561, 0.775, 0.8028], ["Ti", 0.3153, 0.6159, 0.9036], ["N", 0.1754, 0.5492, 0.8756], ["Ti", 0.7489, 0.7751, 0.7674], ["O", 0.1338, 0.3665, 0.8283], ["Ti", 0.1245, 0.1784, 0.5389], ["O", 0.4798, 0.6129, 0.6042], ["O", 0.0201, 0.9934, 0.8148], ["Ti", 0.6694, 0.4436, 0.6883], ["O", 0.4933, 0.01, 0.8139], ["O", 0.5262, 0.5463, 0.8005], ["O", 0.0091, 0.5109, 0.4964], ["O", 0.1098, 0.1406, 0.6865], ["O", 0.8412, 0.4442, 0.6871], ["B", 0.1961, 0.4693, 0.8398], ["O", 0.8264, 0.2405, 0.8959], ["Ti", 0.389, 0.628, 0.7954], ["Ti", 0.7513, 0.1971, 0.8342], ["O", 0.891, 0.6766, 0.6456], ["O", 0.4731, 0.0024, 0.5129], ["O", 0.2593, 0.034, 0.9526], ["Ti", 0.0695, 0.5379, 0.9263], ["O", 0.1152, 0.8618, 0.6165], ["O", 0.3623, 0.9588, 0.734], ["Ti", 0.5609, 0.2436, 0.738], ["O", 0.8495, 0.3531, 0.9843], ["N", 0.753, 0.3288, 0.514], ["Ti", 0.8807, 0.5047, 0.6357], ["N", 0.3352, 0.459, 0.5801], ["Ti", 0.058, 0.7793, 0.6783], ["O", 0.0571, 0.8835, 0.8776], ["Ti", 0.6835, 0.0796, 0.6119], ["O", 0.9331, 0.0118, 0.7473], ["Ti", 0.3331, 0.9289, 0.5283], ["O", 0.4393, 0.7761, 0.7628], ["O", 0.3325, 0.2213, 0.8416], ["O", 0.8793, 0.8621, 0.9811], ["O", 0.2141, 0.7195, 0.668], ["Ti", 0.7761, 0.9679, 0.5092], ["O", 0.4679, 0.5595, 0.9021], ["O", 0.015, 0.7077, 0.7281], ["B", 0.2549, 0.5037, 0.7338], ["O", 0.7531, 0.61, 0.7716], ["B", 0.0123, 0.9863, 0.861], ["O", 0.6253, 0.828, 0.8043], ["O", 0.6949, 0.5435, 0.8638], ["O", 0.8035, 0.7883, 0.7023], ["O", 0.5781, 0.3092, 0.6823], ["B", 0.9429, 0.0587, 0.7882], ["N", 0.2242, 0.3871, 0.7312], ["O", 0.5884, 0.2259, 0.8685], ["O", 0.7137, 0.0332, 0.8628], ["O", 0.0605, 0.4004, 0.955], ["O", 0.2571, 0.2724, 0.5014], ["O", 0.3791, 0.3697, 0.9845], ["Ti", 0.4083, 0.3346, 0.5225], ["O", 0.1953, 0.1522, 0.7695], ["O", 0.4333, 0.2735, 0.7743], ["N", 0.273, 0.9989, 0.6488], ["Ti", 0.3516, 0.9383, 0.9198], ["O", 0.6091, 0.6209, 0.4661], ["O", 0.6914, 0.7607, 0.6382], ["O", 0.0213, 0.6775, 0.9554], ["B", 0.1023, 0.5939, 0.5064], ["Ti", 0.5429, 0.6952, 0.6499], ["O", 0.2166, 0.0388, 0.5345], ["O", 0.579, 0.5879, 0.691], ["O", 0.9616, 0.0783, 0.8828], ["Ti", 0.6795, 0.4942, 0.8003], ["Ti", 0.6069, 0.9121, 0.8593], ["O", 0.4263, 0.4641, 0.4848], ["Ti", 0.3123, 0.7849, 0.7186], ["O", 0.2878, 0.9516, 0.8634], ["O", 0.5416, 0.2093, 0.9589], ["Ti", 0.6125, 0.6266, 0.9131], ["O", 0.8813, 0.1539, 0.8022], ["O", 0.5335, 0.0338, 0.6278], ["O", 0.9016, 0.3715, 0.4556], ["Ti", 0.2538, 0.2943, 0.7954], ["B", 0.7938, 0.7395, 0.6614], ["O", 0.9699, 0.2012, 0.5209], ["Ti", 0.7001, 0.3785, 0.5712], ["O", 0.3458, 0.7022, 0.8453]]}, "definitions": "The barrier for holes is the channel's valence edge less the insulator's, and that for electrons is the insulator's conduction edge less the channel's. By our own rule, the glass's valence edge passes over one filled level for every 20 anions, which in oxides usually puts it 0.2 to 0.7 eV under the highest, and with nitrogen can put it further. Its conduction edge passes over up to as many empty levels that are spread over fewer than ten atoms.", "notes_on_the_results": {"why_null": "Most of this design's stacks have no gap, so charge can cross their interfaces and pin the line-up. The mean barriers are left null, as are those of each stack with no gap."}, "run_times": ["r²SCAN and HSE06 on the channel's crystal in our DFT code (8 atoms): 40 s on 16 vCPUs (AMD EPYC).", "melt, quench and vibrations of the glass with PET-MAD, 6 runs (112 atoms): 1,031 to 2,638 s each on 4 vCPUs (AMD EPYC, Intel Xeon).", "r²SCAN relaxation of the glass in our DFT code, 6 runs (112 atoms): 287 to 1,018 s each on 16 vCPUs (AMD EPYC, Intel Xeon).", "levels of the glass in our DFT code, once with HSE06 and twice with dielectric-dependent PBE0, 6 runs (112 atoms): 287 to 1,979 s each on 16 vCPUs (AMD EPYC, Intel Xeon).", "melt and quench of the insulator on the channel with PET-MAD, 10 runs (230 atoms): 564 to 1,484 s each on 16 vCPUs (AMD EPYC, Intel Xeon).", "r²SCAN relaxation of the stack in our DFT code, 10 runs (230 atoms): 189 to 808 s each on 16 vCPUs (AMD EPYC, Intel Xeon)."]}